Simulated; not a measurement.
{"formula": "CsLiPtCl6", "space_group": "P312", "property": "orbital make-up of the electronic states", "method": {"name": "r²SCAN+rVV10, with Löwdin's projections of the states", "program": "our DFT code", "known_error": "In our tests on 61 crystals, our DFT code and VASP agreed within 0.05 eV on a centre and 1 point on a share nine times in ten, but another choice of orbitals often changes a share by 10 to 60% of itself, and typically moves a centre by 0.1 eV, or by 0.3 for an early metal's d and 0.7 for a metal's p."}, "notes": ["Our DFT code projects the states on free atoms' orbitals, made orthogonal by Löwdin's method, and our own script averages over energy, so counts and shares are approximate.", "A shell's centre is the mean energy of the middle 80% of its filled states, over all its element's atoms, and its marks are the means around their 10% and 90% points. Its count includes its share of the bonds, so a formally empty shell has one too.", "Energies are from the valence-band top, and states are counted down to −12 eV, or −17 for Cs 5p and Cl 3p. A shell may have gaps between its marks, so its centre is a mean and needn't be a level. Weight in a distant band can pull a mark far out, and the centre too.", "The shares of the highest filled and the lowest empty state are means over any states that are degenerate with them. Those within 0.3 eV can differ, since a flatter band nearby can outweigh that state.", "The rest of the states lies in shells that aren't named, such as most elements' outer s, or in no orbital, as between the atoms. Most metals' empty p shells aren't projected on, so their neighbours' counts and shares take in part of that weight.", "The empty d shell of Cs isn't projected on, so the other atoms' shares take in part of that weight.", "These states are calculated without spin–orbit coupling, which would split Cs 5p and Pt 5d.", "The remaining notes are on the crystal's structure and ground state.", "In our tests on compounds of Rh, Ir, Pd, Pt or Au with oxygen or a halogen, the gap in r²SCAN+rVV10 was typically 30 to 50% narrower than HSE06's, which may itself be too wide.", "With spin–orbit coupling a gap in r²SCAN+rVV10 is usually too narrow, so it needn't be nearer the real one than the gap without."], "values": {"filled_shells": {"Cs 5p": {"electrons_per_atom": 6.0, "centre_eV": -6.45, "lower_mark_eV": -6.5, "upper_mark_eV": -6.0}, "Pt 5d": {"electrons_per_atom": 8.0, "centre_eV": -3.28, "lower_mark_eV": -4.8, "upper_mark_eV": -0.2}, "Cl 3p": {"electrons_per_atom": 5.5, "centre_eV": -1.69, "lower_mark_eV": -4.4, "upper_mark_eV": -0.3}}, "shares_within_0.3_eV_of_the_valence_band_top_percent": {"Cl 3p": 70, "Pt 5d": 28, "the rest": 1}, "shares_within_0.3_eV_of_the_conduction_band_bottom_percent": {"Cl 3p": 55, "Pt 5d": 39, "the rest": 6}, "shares_of_the_highest_filled_state_percent": {"Cl 3p": 70, "Pt 5d": 29, "the rest": 1}, "shares_of_the_lowest_empty_state_percent": {"Cl 3p": 54, "Pt 5d": 40, "the rest": 7}}, "structure": {"cell": {"a": 6.278, "c": 7.789}, "sites": [["Cs", "1a", 0, 0, 0], ["Li", "1d", "1/3", "2/3", 0.5], ["Pt", "1f", "2/3", "1/3", 0.5], ["Cl", "6l", 0.3715, 0.0232, 0.6729]], "relaxed_in": "r²SCAN+rVV10", "starting_structure": "a calculated one from the Alexandria database"}, "ground_state": {"method": "r²SCAN+rVV10", "program": "our DFT code", "energy_above_hull_meV_per_atom": 78, "magnetic_order": "none"}, "notes_on_the_results": {"notes": ["The highest energy at which Cs 5p holds most of the states is −6.35 eV, and the next band begins 1.40 eV above that."]}, "run_times": {"this_property": ["Our DFT code, r²SCAN+rVV10 single point with density of states (9 atoms, 100 k-points, 700-point k-mesh for the density of states): 26 s on 16 vCPUs (Intel Xeon)."]}}